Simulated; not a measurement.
{"formula": "BaPd3Sb", "space_group": "Imma", "property": "optical response and colour of a metal", "method": {"name": "r²SCAN", "program": "dft", "known_error": "In our tests on 21 metals, its reflectance near 633 nm missed the measured one by 4 percentage points in the median, but by 19 to 28 in copper, TiN and AuAl₂, and in an earlier test by 38 in VN."}, "notes": ["The spectrum is that of independent particles, without local fields or spin–orbit coupling. The free electrons' damping isn't calculated, but taken as 0.1 eV. The transitions between bands are smeared by 0.1 eV, and their lifetimes, which would smooth peaks and dips, are left out.", "A reflectance is a flat surface's at normal incidence, and the colour is that of its mirror reflection in daylight. They and ε are means over polarisations. The film is free-standing and has that mean ε, and the sunlight is AM1.5G. The sphere is far smaller than the wavelength, and a value for a range is a mean over photon energy. The dip is the lowest clear local minimum from 390 to 750 nm, and its place is only rough.", "The lowest plasmon is taken as the first energy at which ε₁ rises through zero with an ε₂ under 2, or under 5 if that zero is sharp. The strongest peak of energy loss can lie far higher. Over 8 eV ε₁ often grazes zero, so the plasmon can be many eV wide, and another zero could have counted. Its energy hasn't been tested against measurement."], "values": {"unscreened_plasma_energy_of_free_electrons_eV": 2.76, "least_unscreened_plasma_energy_over_polarisations_eV": 2.45, "polarisation_of_plasmon_and_onset": "along a", "lowest_plasmon_eV": 10.76, "interband_onset_eV": null, "reflectance_percent": {"450 nm": 51, "550 nm": 48, "633 nm": 52, "650 nm": 51}, "permittivity_at_633_nm": {"ε1": -0.43, "ε2": 17}, "dip_in_reflectance": {"wavelength_nm": 510, "reflectance_percent": 46}, "interband_ε2": {"0.5 eV": 40, "0.75 eV": 27, "1 eV": 17, "1.25 eV": 14, "1.5 eV": 21, "2 eV": 16, "3 eV": 9.1, "5 eV": 4.4}, "plasmonic_quality_−ε1/ε2_at_633_nm": 0.03, "colour_CIELAB": {"L*": 75, "a*": 5, "b*": -2, "C*": 5}, "sunlight_absorbed_by_an_opaque_piece_percent": 50, "daylight_through_a_10_nm_film_percent": 32, "width_of_hyperbolic_range_eV": 0.0, "absorption_of_a_small_sphere_in_water_um2_per_um3": {"400 to 700 nm": 19, "700 to 1350 nm": 6.8}, "mean_interband_ε2_from_800_to_2500_nm": 21}, "structure": {"cell": {"a": 5.774, "b": 9.591, "c": 8.685}, "sites": [["Ba", "4e", 0, 0.25, 0.46], ["Pd", "4e", 0, 0.25, 0.8654], ["Pd", "8g", 0.25, 0.5268, 0.25], ["Sb", "4a", 0, 0, 0]], "relaxed_in": "r²SCAN", "starting_structure": "a calculated one from the Open Quantum Materials Database"}, "ground_state": {"method": "r²SCAN", "program": "dft", "energy_above_hull_meV_per_atom": 41, "magnetic_order": "none"}, "notes_on_the_results": {"notes": ["The free electrons' plasma energy is 2.76 eV (3.1 along a, 2.7 along b and 2.5 along c). The plasmon is given for light polarised along a, where the crystal conducts best. That polarisation's ε₁ first rises through zero at 1.15 eV, but with an ε₂ of 9.8 that is too damped to count as a plasmon. The lowest zero that is sharp, or has little loss, is the plasmon at 10.76 eV.", "Up to 8 eV, the mean ε₂ of the transitions between bands has a local peak of 21 at 1.6 eV. For light polarised along a, the ε₂ of the transitions between bands is already over 1 at 0.3 eV, the lowest energy that is looked at, so no onset is given. A clear window, in which it stays under 1 just above the plasmon, is looked for only where the plasmon lies under 5 eV.", "At 633 nm, by axis, ε is 3.0 + 13i along a, 6.4 + 17i along b and −11 + 21i along c. Depending on the polarisation, it reflects 43% along a, 46% along b and 66% along c, a contrast of 23 points.", "The absorption of a small sphere of it in water has no strong, clear peak between 0.5 and 5 eV, but rises to 71 μm² per μm³ by 5 eV. The sphere's plasmon needs ε₁ near −3.5 and a small ε₂.", "From 3.67 eV to 5.29 eV, ε₁ is negative for one polarisation and positive for another, and that is the widest of several such stretches. But to count as hyperbolic it has to be larger in size than ε₂ in both, and no such range is 0.05 eV wide. Within that stretch it comes nearest at 4.28 eV, where ε is 0.00 + 5.4i along a, −0.65 + 6.2i along b and 0.59 + 5.7i along c.", "The remaining notes are on the crystal's structure and ground state.", "The crystal lies 41 meV per atom above another structure of this formula, one built by analogy with a form of BaPd₃P, in space group I4_1md."]}, "run_times": {"this_property": ["r²SCAN single point with independent-particle optics (10 atoms, 288 k-points, 144-point k-mesh for the optics, 188 bands, k·p interpolation between the k-points): 3.0 min on 4 vCPUs (AMD EPYC)."]}}